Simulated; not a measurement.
{"formula": "Sr(NO3)2", "space_group": "Pa-3", "property": "point defect", "of": {"defect": "interstitial Li"}, "method": {"name": "r²SCAN supercell at one k-point, searched from several starting structures in PBEsol, corrected for its size, and set against HSE06's band edges", "program": "VASP 6.6.1, with our DFT code for the band edges and the permittivity, and pydefect 0.10.1 for the correction"}, "notes": ["Charges from +1 to −3 were calculated, in a supercell of 72 atoms whose images lie 11.0 Å apart. There, at one mean-value k-point, away from Γ, VASP relaxed twelve defect structures with PBEsol, and then, with r²SCAN, the best at each charge that the defect held. A relaxation stops, often at its first step in the second functional, once it is predicted to gain under 4 meV more in the first or 8 meV in the second, and that gain is counted. One that runs out of steps may have up to 50 meV left. The size correction (after Kumagai and Oba) uses a static permittivity of 5.6.", "Only its likeliest places were calculated, so a lower one may have been missed. Only the nearest neighbours are listed, so longer bonds may be left out. HSE06 often makes so wide a gap too narrow, by a few tenths of an eV or, in the widest, by over 2 eV, so levels may lie further from one edge or both than is given, and one just inside the true gap may be missed. The edges' error also passes into the formation energies of charged states, and of those with a shallow or localised carrier.", "The remaining notes are on the crystal's structure and ground state.", "The gap in r²SCAN is typically 20 to 30% too narrow, by our tests."], "caution": "Some of these results are doubtful; see the notes after them.", "values": {"host_band_gap_eV": 5.88, "stable_charges": [1, 0], "further_charges_may_be_stable": true, "transition_levels": [{"charges": "+1/0", "above_valence_band_eV": 4.26, "below_conduction_band_eV": 1.62}], "formation_energy_with_fermi_level_at_valence_band_top_eV": {"+1": -2.3, "0": 1.96}, "formation_energy_with_fermi_level_in_mid_gap_eV": 0.64, "growth_for_these_energies": {"chemical_potentials_from_elements_at_0_K_eV": {"Li": -2.72}, "in_equilibrium_with": ["N₂ gas at 1000 K and 1 bar", "solid Li₂O from the Materials Project", "solid SrO from the Materials Project"]}, "unpaired_electrons": {"+1": 0, "0": 1}, "capture_of_a_carrier": {"charge_before": 0, "captures": "hole", "zero_phonon_line_eV": 4.26, "relaxation_energy_eV": 2.11, "mean_phonon_energy_meV": 85, "huang_rhys_factor": null, "classical_barrier_to_nonradiative_capture_eV": 0.55, "emission_peak_if_radiative_eV": 2.16, "emission_width_at_300_K_eV": 1.03}}, "structure": {"cell": {"a": 7.767}, "sites": [["Sr", "4a", 0, 0, 0], ["N", "8c", 0.3412, 0.3412, 0.3412], ["O", "24d", 0.0273, 0.7296, 0.7806]], "relaxed_in": "r²SCAN", "starting_structure": "a measured one from the Crystallography Open Database"}, "ground_state": {"method": "r²SCAN", "program": "our DFT code", "energy_above_hull_meV_per_atom": 0, "magnetic_order": "none"}, "notes_on_the_results": {"notes": ["Aligned by the mean electrostatic potential, HSE06's valence-band top lies 0.93 eV below r²SCAN's, and its conduction-band bottom 0.58 eV above r²SCAN's, whose gap is 4.36 eV with the supercell's settings. Unless it is said below, a deep level stays put while those edges move, so its depth changes by that edge's shift.", "At a charge of +1, it has 4 O at 1.90 to 1.99 Å. At a charge of 0, with one unpaired electron and 49% of the atoms' spin on one N, it has 5 O at 2.03 to 2.08 Å and 1 N at 2.35 Å. At a charge of −2, with one unpaired electron and 47% of the atoms' spin on one N, it has 4 O at 2.01 to 2.07 Å and 1 N at 2.16 Å.", "At a charge of −3 it or the atoms near it can rearrange, but the best such structure that was found misses being stable by 0.03 eV where it comes nearest: it has 5 O at 2.03 to 2.40 Å and 2 N at 2.33 to 2.47 Å, and 3 O atoms have moved 0.6 to 0.7 Å towards it.", "By these energies the crystal can't form from N₂ and O₂ at 1000 K and 1 bar (−1.03 eV for N and −1.10 eV for O), so the growth that needs the least of those gases is taken, whether or not it is the best. From its element at 0 K, whatever else that would form, it costs 2.72 eV less.", "At a charge of 0 the defect can capture a hole from the valence-band top, which frees 4.26 eV. The atoms then move, by 5.0 amu^½ Å in mass-weighted distance, and give 2.11 eV to phonons, so the emission peaks at 2.16 eV. Of that relaxation, 0.42 eV is the correction for the cell's size, mostly for the ions' polarisation beyond it. The motion and its forces are only those within the cell. By the forces that set off that motion, the phonons' mean energy is 85 meV, and so the Huang–Rhys factor is 25. That makes the band 1.00 eV wide at half its height in the cold, and 1.03 eV at 300 K. The two states' parabolas cross 0.55 eV up, which is the classical barrier to capture without light. Any error in HSE06's gap passes into these energies. Stiff modes rule the phonons' mean energy, and far softer ones the atoms' motion, so that Huang–Rhys factor can't be trusted. The hole is taken from its band's edge, though by this method it first traps itself in this crystal, by 1.00 eV, which would lower the zero-phonon line by as much. In our tests in GaN, this method's emission peaks were 0.15 to 0.9 eV too low.", "At a charge of −2 the defect has more electrons than its kind usually holds. The extra electrons may be trapped on the host's atoms beside it, and no run shows whether they would be lower if trapped far away.", "A charge more negative than 0 would be unusual for this defect, and isn't counted. Whether a charge more negative than 0 is stable isn't known, since that turns on an energy that this method can't give.", "These numbers aren't settled, and are only for information. With the Fermi level at the valence-band top, the formation energy came out at 7.16 eV at a charge of −1, 12.19 eV at −2 and 18.10 eV at −3. Counted from the valence-band top, the runs put the level (0/−2) at 5.11 eV.", "With the Fermi level less than 2.30 eV above the valence-band top its energy is below zero, so it would form until it had pushed the Fermi level back."], "on_the_method": {"known_error": "This sort of defect wasn't checked systematically, but donors' levels deeper than 0.1 eV were 0.4 eV from measured ones on average, and anion vacancies' 0.6 eV; formation energies were 0.5 eV off for Schottky and Frenkel pairs, nearly all in halides, and a like calculation of neutral oxygen vacancies was 0.8 eV off."}}, "run_times": {"this_property": ["Our DFT code, r²SCAN single point (36 atoms, 3×3×3 k-mesh): 7 s on 4 vCPUs (Intel Xeon 6975P-C).", "Our DFT code, HSE06 single point (36 atoms, 3×3×3 k-mesh): 44 s on 16 vCPUs (AMD EPYC).", "Our DFT code, HSE06 single point with band energies (36 atoms, 3×3×3 k-mesh, bands at 1 k-point): 76 s on 16 vCPUs (AMD EPYC).", "Our DFT code, r²SCAN single point with band energies (36 atoms, 54 k-points, bands at 4 k-points): 16 s on 4 vCPUs (AMD EPYC).", "Our DFT code, r²SCAN DFPT Γ-point phonons, permittivity and Born charges with their ground state (36 atoms, 3×3×3 k-mesh, further k-points of its own for the field's response): 47 s on 16 vCPUs (AMD EPYC).", "pydefect, finite-size charge corrections, 16 runs: 2 to 3 s each on 4 vCPUs, summing to 42 s.", "Its runs, timed or not, include those on the perfect crystal, and any on an element, but not those behind its hull of competing phases."]}}